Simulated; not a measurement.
{"formula": "Mg5RhPd4", "space_group": "P4/mmm", "property": "electric field gradients and quadrupole couplings", "method": {"name": "r²SCAN", "program": "our DFT code", "known_error": "In our tests on 74 crystals, 83 quadrupole couplings of various elements lay typically 10% from the measured ones, and within 25% four times in five, though small ones can be far off."}, "notes": ["The gradients are for atoms at rest. Vzz is the tensor's principal value of largest size. A coupling is the size of eQVzz/h, for the isotope's tabulated quadrupole moment Q (Stone, IAEA, INDC(NDS)-0833, 2021). A site's number counts its element's sites in the structure's order."], "caution": "Some of these results are doubtful; see the notes after them.", "values": {"sites": {"Mg1": {"Vzz_1e21_V_per_m2": 0.29, "asymmetry": 0.0, "Vzz_axis": "along c", "isotope": "25Mg", "quadrupole_coupling_size_MHz": 1.42, "highest_NQR_line_MHz": 0.425}, "Mg2": {"Vzz_1e21_V_per_m2": 0.31, "asymmetry": 0.0, "Vzz_axis": "along c", "isotope": "25Mg", "quadrupole_coupling_size_MHz": 1.5, "highest_NQR_line_MHz": 0.451}, "Mg3": {"Vzz_1e21_V_per_m2": 0.2, "asymmetry": 0.0, "Vzz_axis": "along c (towards a neighbouring Mg)", "isotope": "25Mg", "quadrupole_coupling_size_MHz": 0.971, "highest_NQR_line_MHz": 0.291}, "Rh": {"Vzz_1e21_V_per_m2": 1.65, "asymmetry": 0.0}, "Pd1": {"Vzz_1e21_V_per_m2": -1.4, "asymmetry": 0.0, "isotope": "105Pd", "quadrupole_coupling_size_MHz": 22.3, "highest_NQR_line_MHz": 6.69}, "Pd2": {"Vzz_1e21_V_per_m2": -2.65, "asymmetry": 0.0, "isotope": "105Pd", "quadrupole_coupling_size_MHz": 42.2, "highest_NQR_line_MHz": 12.7}}}, "structure": {"cell": {"a": 3.171, "c": 15.369}, "sites": [["Mg", "1a", 0, 0, 0], ["Mg", "2g", 0, 0, 0.2017], ["Mg", "2g", 0, 0, 0.4049], ["Rh", "1d", 0.5, 0.5, 0.5], ["Pd", "2h", 0.5, 0.5, 0.1005], ["Pd", "2h", 0.5, 0.5, 0.3012]], "relaxed_in": "r²SCAN", "starting_structure": "a calculated one from the Alexandria database"}, "ground_state": {"method": "r²SCAN", "program": "our DFT code", "energy_above_hull_meV_per_atom": 6, "magnetic_order": "none"}, "notes_on_the_results": {"notes": ["The gradient at Pd1 and Pd2 is what is left of large parts that cancel. In our repeats of gradients over 0.3 × 10²¹ V/m² that passed our other checks, our DFT code's and VASP's sizes differed by over a quarter at 3 of 36 sites of Pd and 12 of 55 of Pt.", "At Rh, Pd1 and Pd2, a coarser mesh of k-points may change the gradient by up to a quarter, or by 0.04 × 10²¹ V/m² where it is small."]}, "run_times": {"this_property": ["Our DFT code, r²SCAN single point with electric field gradients (10 atoms, 2,592 k-points): 17 s on 16 vCPUs (AMD EPYC).", "Our DFT code, r²SCAN single point with electric field gradients (10 atoms, 1,176 k-points): 25 s on 4 vCPUs (AMD EPYC).", "Together these used 6.2 vCPU-minutes."]}}